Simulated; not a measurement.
{"formula": "Sc4RuIr2Sn", "space_group": "R-3m", "property": "plasma frequency and Fermi velocity", "method": {"name": "r²SCAN", "program": "The DFT code and BoltzTraP2 26.3.1", "known_error": "In our tests on 28 metals, its plasma frequencies missed the measured ones by 13% in the median and were mostly too high, most of all in the magnets Fe and FeSn, at 1.7 and 2.6 times the measured."}, "notes": ["BoltzTraP2 interpolated the bands from 1030 irreducible k-points. The sums over the Fermi surface are at 300 K, without spin–orbit coupling. The plasma frequency is Drude's, unscreened. All electrons are taken to have one mean free path λ, which isn't calculated. Correlations that make electrons heavier are left out."], "structure": {"cell": {"a": 4.633, "c": 22.948}, "sites": [["Sc", "6c", 0, 0, 0.1172], ["Sc", "6c", 0, 0, 0.37], ["Ru", "3a", 0, 0, 0], ["Ir", "6c", 0, 0, 0.2506], ["Sn", "3b", 0, 0, 0.5]], "relaxed_in": "r²SCAN", "starting_structure": "a calculated one from the Alexandria database"}, "values": {"plasma_frequency_eV": 3.54, "rms_fermi_velocity_1e5_m_per_s": 5.4, "resistivity_times_mean_free_path_1e-16_ohm_m2": 22.4, "lowest_plasma_frequency_eV": 3.5, "highest_plasma_frequency_eV": 3.55, "resistivity_times_mean_free_path_along_best_axis_1e-16_ohm_m2": 22.1, "resistivity_times_mean_free_path_along_worst_axis_1e-16_ohm_m2": 22.8}, "ground_state": {"method": "r²SCAN", "program": "dft", "energy_above_hull_meV_per_atom": 72, "magnetic_order": "none"}, "notes_on_the_results": {"notes": ["The plasma frequency is 3.55 eV in the ab plane and 3.50 along c, with a root mean square of 3.54. On their own k-mesh, these sums have 0.29 states per eV and atom at the Fermi level.", "The resistivity times λ is 22.1 × 10⁻¹⁶ Ω m² in the ab plane and 22.8 along c, with a harmonic mean of 22.4."]}, "run_times": {"this_property": ["r²SCAN single point with band energies, 2 runs (8 atoms, 392 k-points): 8 s (bands at 58 k-points) and 15 s (bands at 144 k-points) on 4 vCPUs (AMD EPYC).", "r²SCAN single point with band energies, 5 runs (8 atoms, 392 k-points): from 8 s (bands at 396 k-points) to 22 s (bands at 1,030 k-points) on 16 vCPUs, summing to 71 s.", "BoltzTraP2, band interpolation and Boltzmann transport, 4 runs (8 atoms, 4 bands): from 4 s (58 irreducible k-points) to 9 s (1,030 irreducible k-points) on 4 vCPUs (AMD EPYC), summing to 23 s.", "Together these used 22 vCPU-minutes."]}}